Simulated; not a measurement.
{"formula": "YBiO3", "space_group": "R3c", "property": "point defect", "of": {"defect": "Cl on O's site"}, "method": {"name": "r²SCAN supercell at one k-point, searched from several starting structures in PBEsol, corrected for its size, and set against HSE06's band edges", "program": "VASP 6.6.1, with our DFT code for the band edges and the permittivity, and pydefect 0.10.1 for the correction"}, "notes": ["Charges from +1 to −3 were calculated, in a supercell of 60 atoms whose images lie 10.5 Å apart. There, at one mean-value k-point, away from Γ, VASP relaxed 19 defect structures with PBEsol, and then, with r²SCAN, the best at each charge that the defect held. A relaxation stops, often at its first step in the second functional, once it is predicted to gain under 4 meV more in the first or 8 meV in the second, and that gain is counted. One that runs out of steps may have up to 50 meV left. The size correction (after Kumagai and Oba) uses a static permittivity of 21 to 26 by axis.", "A charge more negative than −1 would be unusual for this defect, and isn't counted. Its last electrons may be trapped on the host's atoms beside it. Whether a charge more negative than +1 is stable isn't known, since that turns on an energy that this method can't give.", "Only the nearest neighbours are listed, so longer bonds may be left out. In such a compound of Bi, HSE06's gap may be too wide as well as too narrow, and the levels' depths err with it. The edges' error also passes into the formation energies of charged states, and of those with a shallow or localised carrier.", "The remaining notes are on the crystal's structure and ground state.", "With spin–orbit coupling a gap in r²SCAN is usually too narrow, so it needn't be nearer the real one than the gap without."], "caution": "Some of these results are doubtful; see the notes after them.", "structure": {"cell": {"a": 6.055, "c": 15.025}, "sites": [["Y", "6a", 0, 0, 0], ["Bi", "6a", 0, 0, 0.2119], ["O", "18b", 0.0464, 0.2907, 0.1118]], "relaxed_in": "r²SCAN", "starting_structure": "a calculated one from the Materials Project"}, "values": {"host_band_gap_eV": 4.3, "stable_charges": [1], "further_charges_may_be_stable": true, "transition_levels": [], "formation_energy_with_fermi_level_at_valence_band_top_eV": {"+1": 0.14}, "formation_energy_with_fermi_level_in_mid_gap_eV": 2.29, "growth_for_these_energies": {"favours_the_defect": "most", "chemical_potentials_from_elements_at_0_K_eV": {"Cl": -2.68, "O": -2.21}, "in_equilibrium_with": ["the phases into which the crystal would decompose, in its place", "elemental Bi", "solid Y₂O₃ from the Materials Project", "solid Y₃Bi₅O₁₂ (structure by analogy)", "solid YBi₂O₄Cl from the Materials Project"]}}, "ground_state": {"method": "r²SCAN", "program": "our DFT code", "energy_above_hull_meV_per_atom": 65, "magnetic_order": "none"}, "notes_on_the_results": {"notes": ["Aligned by the mean electrostatic potential, HSE06's valence-band top lies 0.55 eV below r²SCAN's, and its conduction-band bottom 0.18 eV above r²SCAN's, whose gap is 3.57 eV with the supercell's settings. These values leave out spin–orbit coupling, which narrows the ground state's gap by 0.46 eV. Unless it is said below, a deep level stays put while those edges move, so its depth changes by that edge's shift.", "At a charge of +1, it has 2 Y at 2.55 to 2.66 Å, 2 Bi at 2.76 to 2.89 Å and 2 O at 3.11 Å, where O had 2 Y at 2.22 to 2.35 Å, 2 Bi at 2.22 to 2.64 Å and 2 O at 2.84 Å, and lies 0.3 Å off the site. At a charge of −3, it has 2 Y at 2.59 to 2.77 Å, 2 Bi at 2.79 to 2.90 Å and 3 O at 2.92 to 3.10 Å, where O had 2 Y at 2.22 to 2.35 Å and 2 Bi at 2.22 to 2.64 Å (of which 1 Bi is now 3.63 Å away), and lies 1.5 Å off the site, and one Bi atom has moved 1.1 Å off its site.", "At a charge of −1 it or the atoms near it can rearrange, but the best such structure that was found misses being stable by 0.12 eV where it comes nearest: it has 2 Y at 2.59 to 2.72 Å, 2 Bi at 2.89 to 2.95 Å and 1 O at 3.04 Å, where O had 2 Y at 2.22 to 2.35 Å, 2 Bi at 2.22 to 2.64 Å and 1 O at 2.84 Å, and lies 0.5 Å off the site, and 2 Bi atoms have moved 0.7 to 0.8 Å off their sites.", "These energies put the crystal 65 meV per atom above its competing phases of other formulas, so it is taken as level with them, which narrows the chemical potentials' range or fixes them.", "The following capture's numbers are only for information, and aren't settled, since the energy of one of its two charges isn't. At a charge of −3 the defect can capture a hole from the valence-band top, which frees 2.90 eV. The atoms then move, by 9.2 amu^½ Å in mass-weighted distance, and give 0.84 eV to phonons, so the emission peaks at 2.07 eV. Of that relaxation, 0.27 eV is the correction for the cell's size, mostly for the ions' polarisation beyond it. The motion and its forces are only those within the cell. By the forces that set off that motion, the phonons' mean energy is 32 meV, and so the Huang–Rhys factor is 26. That makes the band 0.38 eV wide at half its height in the cold, and 0.52 eV at 300 K. The two states' parabolas cross 1.3 eV up, which is the classical barrier to capture without light. Any error in HSE06's gap passes into these energies. This capture is at the level (−2/−3), 2.90 eV above the valence-band top and 1.40 eV below the conduction-band bottom. That isn't among the levels above, since the state at a charge of −2 misses being stable by 0.29 eV where it comes nearest. In that state, with one unpaired electron and 48% of the atoms' spin on one Bi, it has 2 Y at 2.59 to 2.78 Å, 2 Bi at 2.82 to 2.87 Å and 4 O at 2.89 to 3.16 Å, where O had 2 Y at 2.22 to 2.35 Å and 2 Bi at 2.22 to 2.64 Å (of which 1 Bi is now 3.53 Å away), and lies 1.4 Å off the site, and one Bi atom has moved 0.9 Å off its site.", "At a charge of −2 and −3 at least one starting structure didn't settle, or rearranged the whole cell, and is left out.", "These numbers aren't settled, and are only for information. With the Fermi level at the valence-band top, the formation energy came out at 3.35 eV at a charge of 0, 6.65 eV at −1, 10.03 eV at −2 and 12.93 eV at −3. Counted from the valence-band top, the runs put the level (+1/−3) at 3.20 eV.", "Cl₂ and O₂ are taken as no richer than at 1000 K and 1 bar, and all else is at 0 K. No growth is in equilibrium with so unstable a crystal. Its own atoms' chemical potentials are on average 0.07 eV higher than those that are used, and one element's may be many times that, which would shift the formation energies, but not the levels. The supercell's shape and volume were held, and the strain around this Cl reaches its images, so the formation energies may be too high or too low.", "The remaining notes are on the crystal's structure and ground state.", "Another structure of this formula, one built by analogy in space group C2/c, lies 14 meV per atom below the crystal.", "Without spin–orbit coupling, a wide gap in r²SCAN of an oxide of Bi is typically within about 10% of the measured edge of absorption."], "on_the_method": {"known_error": "Twenty donors' levels were 0.15 eV from measured ones on average, but the seven deeper than 0.1 eV were 0.4 off and the worst 1.4; formation energies were 0.5 eV off for Schottky and Frenkel pairs, nearly all in halides, and a like calculation of neutral oxygen vacancies was 0.8 eV off."}}, "run_times": {"this_property": ["Our DFT code, r²SCAN single point (10 atoms, 4×4×4 k-mesh): 9 s on 4 vCPUs (Intel Xeon Platinum 8488C).", "Our DFT code, HSE06 single point with band energies (10 atoms, 3×3×3 k-mesh, bands at 4 k-points): 24 s on 16 vCPUs (AMD EPYC).", "Our DFT code, r²SCAN single point with band energies (10 atoms, 5×5×5 k-mesh, bands at 4 k-points): 8 s on 4 vCPUs (AMD EPYC).", "Our DFT code, r²SCAN DFPT Γ-point phonons, permittivity and Born charges with their ground state (10 atoms, 4×4×4 k-mesh, further k-points of its own for the field's response): 20 s on 16 vCPUs (AMD EPYC).", "pydefect, finite-size charge corrections, 29 runs: 2 to 3 s each on 4 vCPUs (AMD EPYC), summing to 81 s.", "Its runs, timed or not, include those on the perfect crystal, and any on an element, but not those behind its hull of competing phases."]}}